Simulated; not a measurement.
{"formula": "ThAsTe", "space_group": "P4/nmm", "property": "electric field gradients and quadrupole couplings", "method": {"name": "r²SCAN+rVV10", "program": "dft", "known_error": "In our tests on 74 crystals, 83 quadrupole couplings of various elements lay typically 10% from the measured ones, and within 25% four times in five, though small ones can be far off."}, "notes": ["The gradients are for atoms at rest. Vzz is the tensor's principal value of largest size. A coupling is the size of eQVzz/h, for the isotope's tabulated quadrupole moment Q (Stone, IAEA, INDC(NDS)-0833, 2021).", "Spin–orbit coupling is left out, which can move the gradients at and beside Th and Te. In our tests it moved some heavy elements' by next to nothing, and Bi's in Bi₂Se₃ by over half.", "We haven't compared a gradient at Th with measurement, so the known error doesn't cover it.", "The remaining notes are on the crystal's structure and ground state.", "A real form can lie above another if it is made at high pressure or temperature. DFT can also misrank two forms, as r²SCAN puts rutile above anatase, and hcp Co above bcc."], "caution": "Some of these results are doubtful; see the notes after them.", "values": {"sites": {"Th": {"Vzz_1e21_V_per_m2": -6.29, "asymmetry": 0.0, "isotope": "229Th", "quadrupole_coupling_size_MHz": 473, "highest_NQR_line_MHz": 142}, "As": {"Vzz_1e21_V_per_m2": -19.5, "asymmetry": 0.0, "Vzz_axis": "along c", "isotope": "75As", "quadrupole_coupling_size_MHz": 147, "highest_NQR_line_MHz": 73.3}, "Te": {"Vzz_1e21_V_per_m2": -6.69, "asymmetry": 0.0}}}, "structure": {"origin_choice": 2, "cell": {"a": 4.309, "c": 8.829}, "sites": [["Th", "2c", 0.25, 0.25, 0.2415], ["As", "2a", 0.75, 0.25, 0], ["Te", "2c", 0.25, 0.25, 0.6282]], "relaxed_in": "r²SCAN+rVV10", "starting_structure": "a calculated one from the Materials Project"}, "ground_state": {"method": "r²SCAN+rVV10", "program": "dft", "energy_above_hull_meV_per_atom": 12, "magnetic_order": "none"}, "notes_on_the_results": {"notes": ["By Löwdin's projections, As's p orbital along the axis of Vzz holds 1.33 electrons, and the two across it 1.09 each on average. These counts move charge from anions to cations, so they compare only between sites with like neighbours, and to about 0.03 electron. In our tests such counts followed large changes of a gradient, but not always those of about 10%.", "At Th and Te, a coarser mesh of k-points may change the gradient by up to a quarter, or by 0.04 × 10²¹ V/m² where it is small.", "The remaining notes are on the crystal's structure and ground state.", "The crystal lies 12 meV per atom above another structure of this formula, one built by analogy with a form of UAsTe, in space group I4/mmm."]}, "run_times": {"this_property": ["r²SCAN+rVV10 single point with electric field gradients (6 atoms, 2,352 k-points): 13 s on 16 vCPUs (AMD EPYC).", "r²SCAN+rVV10 single point with electric field gradients (6 atoms, 1,152 k-points): 30 s on 4 vCPUs (AMD EPYC).", "r²SCAN+rVV10 single point (6 atoms, 512 k-points): 24 s on 4 vCPUs (AMD EPYC).", "Together these used 7.1 vCPU-minutes."]}}